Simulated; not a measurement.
{"material": "amorphous In₅₉Hf₃₀Sn₁₁ oxide", "nominal_atomic_percent": {"Hf": 11.09, "In": 21.81, "O": 63.03, "Sn": 4.07}, "how_its_cells_were_made": "The learned potential PET-MAD-S 1.6 cooled 6 melts of about 100 atoms (starting temperature 3900 to 4500 K) at 92 to 260 K/ps, with its pressure corrected to DFT's, to 45% of their starting temperature, and then to 300 K in a few ps. VASP, in r²SCAN+rVV10 without spin, then relaxed each glass's atoms and volume at 0 K. Springs kept the hot anions from pairing. So fast a quench leaves more disorder than a real glass has, and the composition may really crystallise or unmix.", "cell": "Number 3 of 6. One cell's values scatter about the glass's.", "atoms_in_the_cell": {"Hf": 11, "In": 22, "O": 63, "Sn": 4}, "structure": {"method": "A learned potential's quench, last relaxed in r²SCAN+rVV10 by our DFT code.", "cubic_cell_side_angstrom": 10.885, "positions_angstrom": {"Hf": [[10.11, 1.97, 2.03], [2.71, 7.06, 3.44], [3.28, 3.8, 9.6], [3.03, 1.61, 1.67], [2.39, 6.99, 8.87], [3.68, 1.43, 7.17], [8.62, 10.52, 0.21], [6.3, 4.79, 8.97], [6.1, 6.55, 3.63], [8.85, 3.32, 10.31], [0.98, 4.65, 0.83]], "In": [[8.38, 9.15, 2.98], [4.46, 6.11, 6.58], [7.41, 1.68, 7.97], [4.9, 6.53, 0.65], [5.08, 9.72, 2.04], [4.7, 9.22, 5.81], [0.02, 3.72, 7.4], [8.26, 6.49, 0.42], [8.76, 6.15, 7.56], [6.19, 8.19, 8.54], [1.17, 10.28, 2.86], [0.82, 1.37, 9.55], [5.65, 1.05, 10.34], [10.36, 9.03, 8.89], [1.27, 3.77, 4.19], [7.41, 3.78, 5.37], [8.45, 9.06, 6.24], [0.14, 7.71, 1.02], [6.56, 0.76, 4.89], [2.87, 9.75, 10.11], [6.22, 3.56, 1.63], [1.42, 9.95, 6.42]], "O": [[9.9, 10.54, 1.97], [5.06, 4.95, 2.65], [7.13, 9.99, 1.54], [9.55, 2.55, 8.5], [7.6, 7.7, 4.47], [3.59, 2.98, 6.03], [10.26, 10.83, 9.9], [5.07, 4.51, 10.77], [6.78, 7.03, 1.79], [6.9, 2.8, 9.8], [8.6, 8.16, 8.2], [5.61, 1.03, 6.83], [9.59, 7.45, 2.64], [5.67, 10.01, 4.06], [0.36, 5.71, 4.48], [1.94, 5.34, 9.91], [2.42, 6.0, 7.04], [7.34, 0.09, 9.49], [4.31, 5.16, 8.48], [3.29, 10.67, 2.5], [2.89, 5.23, 4.43], [4.26, 2.04, 9.08], [2.56, 3.28, 0.5], [1.89, 8.13, 5.01], [9.23, 2.04, 3.74], [2.15, 0.04, 8.3], [1.04, 8.25, 7.62], [5.09, 1.83, 1.32], [1.77, 2.89, 8.41], [2.16, 0.59, 0.09], [9.09, 4.86, 5.94], [2.97, 2.77, 3.33], [6.74, 3.64, 7.39], [4.15, 8.05, 7.69], [1.07, 1.38, 2.37], [6.44, 6.81, 10.06], [3.31, 10.73, 5.93], [0.35, 2.58, 5.71], [9.83, 7.52, 5.77], [5.64, 5.05, 5.22], [8.44, 10.44, 4.65], [6.58, 6.33, 7.48], [4.38, 7.68, 2.37], [6.1, 2.63, 4.0], [9.23, 8.48, 0.02], [0.09, 3.82, 2.48], [8.14, 1.76, 6.04], [8.36, 5.11, 9.37], [1.16, 8.34, 10.09], [8.56, 1.64, 0.69], [4.81, 10.07, 10.77], [1.56, 8.41, 2.29], [3.64, 7.64, 10.28], [10.32, 5.86, 0.35], [7.72, 5.13, 3.66], [6.5, 9.38, 6.87], [10.76, 2.91, 0.06], [10.85, 5.75, 7.76], [0.55, 10.75, 4.73], [10.08, 10.46, 6.95], [4.54, 7.37, 4.82], [7.98, 4.35, 0.98], [1.99, 5.94, 1.9]], "Sn": [[9.89, 0.99, 5.33], [4.35, 3.77, 4.32], [0.83, 6.8, 6.14], [9.27, 6.22, 4.25]]}}, "density": {"method": "The volume that VASP's r²SCAN+rVV10 gave after the learned potential's quench.", "known_error": "It was 4% from the measured density (root mean square) in 45 oxide glasses and dense films.", "g_per_cm3": 7.69}, "thermal_conductivity": {"method": "Calculated by the harmonic theory of Allen and Feldman, in r²SCAN+rVV10 without spin, by our plane-wave PAW DFT code. That relaxed the cell's atoms again at its volume, to 0.003 eV/Å, and found its force constants by perturbation theory, at 500 eV and Γ. They were interpolated to 4×4×4 wavevectors, with the long-ranged forces of the Born charges. A mode's diffusivity sums its couplings to the others by the heat flux, and we gave that sum's delta function a Gaussian's standard deviation of 1 meV, which is four spacings of the lower half of the modes. The modes have Bose–Einstein statistics, and the structure is frozen at every temperature. Anharmonicity, the long free paths of sound waves, any electrons' heat and a film's interfaces are left out.", "known_error": "It usually reads low, and it failed its check on films. For about 55 bulk oxide glasses at room temperature, it gave a median 0.8 of the measured value, and 0.65 to 1.1 for eight in ten. About a quarter of those were measured as diffusivities, which we multiplied by our own heat capacities. For 19 oxide and nitride films the median was 0.8 too, but that range was 0.5 to 1.6, and it predicted the changes between one laboratory's films no better than assuming none. In–Zn and In–Ga–Zn oxides read 0.45 to 0.75, and no oxide of Hf or Zr could be checked. Other temperatures are nearly unchecked, and the cold values can be much lower still, as Si₃N₄'s was at 100 K.", "at_300_k_w_per_m_k": 0.807, "along_x_y_and_z_at_300_k_w_per_m_k": [0.819, 0.805, 0.798], "by_temperature_w_per_m_k": {"100 K": 0.445, "150 K": 0.587, "200 K": 0.688, "250 K": 0.758, "300 K": 0.807, "400 K": 0.867, "500 K": 0.899, "600 K": 0.918}}, "dielectric_response": {"method": "Perturbation theory in r²SCAN+rVV10 by our DFT code, on a shifted 2×2×2 mesh, with the ions' part from the harmonic modes at Γ. One soft mode can dominate that part in a cell.", "known_error": "These weren't themselves checked against measurements. In 356 oxide cells both constants were a median 2% above those of a method in VASP, whose static constant erred by about 25% against measured oxides. That one was 1.6 to 1.8 times too high for five of nine films with much La or Zr, and only 0.4 to 0.6 of the four highest measured constants, those of Nb₂O₅, SrTa₂O₆, LaLuO₃ and a bismuth borate.", "electronic_dielectric_constant": 4.38, "static_dielectric_constant": 20.3, "mean_born_charges_e": {"Hf": 4.94, "In": 3.35, "O": -2.29, "Sn": 4.09}}, "notes_on_the_results": {"remarks": ["1 of the 6 melts showed Bragg peaks at first, and ended amorphous only when cooled again, faster."]}, "run_times": ["r²SCAN+rVV10 relaxation, perturbation theory with a field and Allen–Feldman sums in our DFT code (100 atoms): 660 s on 16 vCPUs (AMD EPYC)."]}